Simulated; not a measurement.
{"formula": "Hf2NiGe2", "space_group": "C2/m", "property": "optical response and colour of a metal", "method": {"name": "r²SCAN", "program": "dft", "known_error": "In our tests on 21 metals, its reflectance near 633 nm missed the measured one by 4 percentage points in the median, but by 19 to 28 in copper, TiN and AuAl₂, and in an earlier test by 38 in VN."}, "notes": ["The spectrum is that of independent particles, without local fields or spin–orbit coupling. The free electrons' damping isn't calculated, but taken as 0.1 eV. The transitions between bands are smeared by 0.1 eV, and their lifetimes, which would smooth peaks and dips, are left out.", "A reflectance is a flat surface's at normal incidence, and the colour is that of its mirror reflection in daylight. They and ε are means over polarisations. The film is free-standing and has that mean ε, and the sunlight is AM1.5G. The sphere is far smaller than the wavelength, and a value for a range is a mean over photon energy.", "The lowest plasmon is taken as the first energy at which ε₁ rises through zero with an ε₂ under 2, or under 5 if that zero is sharp. The strongest peak of energy loss can lie far higher. Over 8 eV ε₁ often grazes zero, so the plasmon can be many eV wide, and another zero could have counted. Its energy hasn't been tested against measurement."], "structure": {"cell": {"a": 9.787, "b": 3.917, "c": 9.6, "beta": 117.41}, "sites": [["Hf", "4i", 0.0035, 0, 0.1744], ["Hf", "4i", 0.1865, 0, 0.606], ["Ni", "4i", 0.2844, 0, 0.1585], ["Ge", "4i", 0.349, 0, 0.9387], ["Ge", "4i", 0.471, 0, 0.6186]], "relaxed_in": "r²SCAN", "starting_structure": "a calculated one from the Alexandria database"}, "values": {"unscreened_plasma_energy_of_free_electrons_eV": 2.82, "least_unscreened_plasma_energy_over_polarisations_eV": 2.68, "polarisation_of_plasmon_and_onset": "in the direction in which the crystal conducts best", "lowest_plasmon_eV": 18.63, "interband_onset_eV": null, "reflectance_percent": {"450 nm": 44, "550 nm": 50, "633 nm": 50, "650 nm": 50}, "permittivity_at_633_nm": {"ε1": 6.7, "ε2": 21}, "interband_ε2": {"0.5 eV": 59, "0.75 eV": 35, "1 eV": 29, "1.25 eV": 22, "1.5 eV": 21, "2 eV": 21, "3 eV": 15, "5 eV": 11}, "colour_CIELAB": {"L*": 76, "a*": -1, "b*": 6, "C*": 6}, "sunlight_absorbed_by_an_opaque_piece_percent": 48, "daylight_through_a_10_nm_film_percent": 23, "width_of_hyperbolic_range_eV": 0.0, "absorption_of_a_small_sphere_in_water_um2_per_um3": {"400 to 700 nm": 13, "700 to 1350 nm": 5.1}, "mean_interband_ε2_from_800_to_2500_nm": 31}, "ground_state": {"method": "r²SCAN", "program": "dft", "energy_above_hull_meV_per_atom": 24, "magnetic_order": "none"}, "notes_on_the_results": {"notes": ["The free electrons' plasma energy is 2.82 eV (3.1 at 28° from a, 2.7 along b and 2.7 at 56° from c). The plasmon is given for light polarised in the direction in which the crystal conducts best. That polarisation's ε₁ first rises through zero at 1.16 eV, but with an ε₂ of 25 that is too damped to count as a plasmon. The lowest zero that is sharp, or has little loss, is the plasmon at 18.63 eV.", "For light polarised in the direction in which the crystal conducts best, the ε₂ of the transitions between bands is already over 1 at 0.3 eV, the lowest energy that is looked at, so no onset is given. A clear window, in which it stays under 1 just above the plasmon, is looked for only where the plasmon lies under 5 eV.", "At 633 nm, depending on the polarisation, the reflectance runs from 47 to 52%, a contrast of 5 points.", "The absorption of a small sphere of it in water has no strong, clear peak between 0.5 and 5 eV, but rises to 38 μm² per μm³ by 5 eV. The sphere's plasmon needs ε₁ near −3.5 and a small ε₂.", "From 0.56 eV to 1.33 eV, ε₁ is negative for one polarisation and positive for another, and that is the widest of several such stretches. But to count as hyperbolic it has to be larger in size than ε₂ in both, and no such range is 0.05 eV wide. Within that stretch it comes nearest at 0.70 eV, where ε is −20 + 52i at 14° from c and 14 + 34i at 42° from a."]}, "run_times": {"this_property": ["r²SCAN single point with independent-particle optics (10 atoms, 450 k-points, 179 bands, k·p interpolation between the k-points): 1.8 min on 16 vCPUs (AMD EPYC)."]}}